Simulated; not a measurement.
{"formula": "Cs2KScBi2", "space_group": "Ibam", "property": "relaxed structure and formation energy", "method": {"name": "r²SCAN+rVV10", "program": "our DFT code"}, "notes": ["A learned potential took the relaxation's first steps, and DFT finished it. No distortion of lower symmetry was looked for, except any that an order of spins or orbitals brings, so the crystal may be unstable against one.", "The values with spin–orbit coupling rest on a further run, with no atom moved. All the others leave it out. In our tests on six compounds, our DFT code and VASP differed by 0.01 eV per atom on average in the coupling's effect on the formation energy.", "The hull is built from a list of measured and predicted phases of these elements, in the same method. Most of those were relaxed by a learned potential and then loosely by DFT, which in a few left the potential's cell as it was.", "In our tests the cohesive energies of 22 transition metals missed by 0.4 eV per atom on average, and a compound carries its elements' errors in proportion.", "Without spin–orbit coupling, which lowers free atoms of Tl, Pb, Bi and Po, the cohesive energy is too high.", "The formation energy is relative to bcc Cs, bcc K, hcp Sc (ferromagnetic in r²SCAN+rVV10, unlike the real metal; the moments lower that metal by about 40 meV per Sc atom) and rhombohedral Bi.", "Our list of phases has no other structure of this formula, so none was compared.", "Without spin–orbit coupling, the gap in r²SCAN+rVV10 of a compound of Pb, Bi or Po can be far wider than the real one, as it is in PbTe and Bi₂Te₃.", "With spin–orbit coupling a gap in r²SCAN+rVV10 is usually too narrow, so it needn't be nearer the real one than the gap without."], "structure": {"cell": {"a": 8.089, "b": 17.291, "c": 7.55}, "sites": [["Cs", "8j", 0.2317, 0.1783, 0], ["K", "4a", 0, 0, 0.25], ["Sc", "4b", 0.5, 0, 0.25], ["Bi", "8j", 0.1947, 0.4048, 0]], "relaxed_in": "r²SCAN+rVV10", "before_relaxation": {"source": "a calculated one from the Alexandria database", "space_group": "Ibam", "cell": {"a": 8.297, "b": 17.626, "c": 7.651}, "sites": [["Cs", "8j", 0.2461, 0.1781, 0], ["K", "4a", 0, 0, 0.25], ["Sc", "4b", 0.5, 0, 0.25], ["Bi", "8j", 0.193, 0.4061, 0]]}}, "values": {"formation_energy_eV_per_atom": -0.709, "energy_above_hull_meV_per_atom": 0, "cohesive_energy_eV_per_atom": 2.67, "band_gap_eV": 1.23, "gap_is_direct": true, "least_direct_gap_eV": 1.23, "density_g_per_cm3": 4.83, "volume_Å3_per_atom": 44.0, "magnetic_order": "none", "formation_energy_with_spin_orbit_eV_per_atom": -0.693, "band_gap_with_spin_orbit_eV": 1.03, "least_direct_gap_with_spin_orbit_eV": 1.03, "dimensions_of_bonding": 3, "is_polar": false, "nearest_neighbours_Å": {"Sc–Bi": 2.96, "K–Bi": 3.52, "Cs–Bi": 3.93}, "neighbours": {"Cs": "6 Bi (4 at 3.93 to 4.08 and 2 at 4.58 to 4.77 Å), 2 K at 4.07 Å, 2 Sc at 4.22 Å and 4 Cs (2 at 4.53 and 2 at 4.74 Å)", "K": "4 Bi at 3.52 Å, 2 K at 3.78 Å, 2 Sc at 4.04 Å and 4 Cs at 4.07 Å", "Sc": "4 Bi at 2.96 Å, 2 Sc at 3.78 Å, 2 K at 4.04 Å and 4 Cs at 4.22 Å", "Bi": "2 Sc at 2.96 Å (79° apart), 2 K at 3.52 Å, 5 Cs (4 at 3.93 to 4.08 and 1 at 4.58 Å) and 1 Bi at 4.56 Å [1 more Cs at 4.77 Å]"}, "lowest_mixture_of_other_formulas": [{"formula": "Cs3ScBi2", "space_group": "Ibam", "share_of_atoms": 0.667, "formation_energy_eV_per_atom": -0.679, "structure_is_by_analogy": true}, {"formula": "K3ScBi2", "space_group": "Ibam", "share_of_atoms": 0.333, "formation_energy_eV_per_atom": -0.654, "structure_is_from": "Alexandria"}], "energy_above_that_mixture_meV_per_atom": -39}, "notes_on_the_results": {"notes": ["No moments survive from a start with parallel spins.", "The band gap is direct, at Γ. The valence bands are as high at a point near k = (0, 0.5, 0), to within 0.01 eV. Here k is in the reciprocal axes of the conventional cell."], "on_the_method": {"known_error": "On compounds with a large volume per atom in our tests, it missed measured formation enthalpies by 0.06 eV per atom and volumes by 1.7% on average. Its competing phases and elements may have used any of our builds. Put on one zero, their energies agreed within 0.13 meV per atom in nine of ten, but about one magnetic run in fifty ended in another state."}}, "run_times": {"relaxation_and_ground_state": ["The learned potential PET-MAD, first guess at the structure, which DFT may not use (12 atoms): 11 s on 4 vCPUs (AMD EPYC).", "Our DFT code, r²SCAN+rVV10 single point, 2 runs (12 atoms, 16 k-points): 17 s and 23 s (spin-polarised) on 4 vCPUs (Intel Xeon).", "Our DFT code, r²SCAN+rVV10 relaxation (12 atoms, 16 k-points, 6 steps): 49 s on 4 vCPUs (Intel Xeon).", "Our DFT code, r²SCAN+rVV10 relaxation (12 atoms, 75 k-points, 2 steps): 14 s on 16 vCPUs (Intel Xeon).", "Our DFT code, r²SCAN+rVV10 single point with band energies, 2 runs (12 atoms, 16 k-points): 14 s (bands at 46 k-points) and 14 s (bands at 28 k-points) on 16 vCPUs (Intel Xeon).", "Our DFT code, r²SCAN+rVV10+SOC single point with band energies, 2 runs (12 atoms, 16 k-points): 18 s (bands at 10 k-points) and 45 s (with a search for the band edges over many further k-points) on 16 vCPUs (Intel Xeon).", "Together these used 35 vCPU-minutes."]}}